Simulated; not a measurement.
{"formula": "Hf2Pd2Cu2InGa", "space_group": "P-4m2", "property": "optical response and colour of a metal", "method": {"name": "r²SCAN", "program": "dft", "known_error": "In our tests on 21 metals, its reflectance near 633 nm missed the measured one by 4 percentage points in the median, but by 19 to 28 in copper, TiN and AuAl₂, and in an earlier test by 38 in VN."}, "notes": ["The spectrum is that of independent particles, without local fields or spin–orbit coupling. The free electrons' damping isn't calculated, but taken as 0.1 eV. The transitions between bands are smeared by 0.1 eV, and their lifetimes, which would smooth peaks and dips, are left out.", "A reflectance is a flat surface's at normal incidence, and the colour is that of its mirror reflection in daylight. They and ε are means over polarisations. The film is free-standing and has that mean ε, and the sunlight is AM1.5G. The sphere is far smaller than the wavelength, and a value for a range is a mean over photon energy. The dip is the lowest clear local minimum from 390 to 750 nm, and its place is only rough.", "r²SCAN puts the filled d bands of Cu too high, so any transitions from them begin too low, in a true metal by some tenths of an eV.", "The lowest plasmon is taken as the first energy at which ε₁ rises through zero with an ε₂ under 2, or under 5 if that zero is sharp. The strongest peak of energy loss can lie far higher. Over 8 eV ε₁ often grazes zero, so the plasmon can be many eV wide, and another zero could have counted. Its energy hasn't been tested against measurement."], "structure": {"cell": {"a": 4.482, "c": 6.42}, "sites": [["Hf", "1a", 0, 0, 0], ["Hf", "1c", 0.5, 0.5, 0.5], ["Pd", "2g", 0, 0.5, 0.263], ["Cu", "2g", 0, 0.5, 0.7371], ["In", "1b", 0.5, 0.5, 0], ["Ga", "1d", 0, 0, 0.5]], "relaxed_in": "r²SCAN", "starting_structure": "a calculated one from the Open Quantum Materials Database"}, "values": {"unscreened_plasma_energy_of_free_electrons_eV": 4.08, "least_unscreened_plasma_energy_over_polarisations_eV": 3.84, "polarisation_of_plasmon_and_onset": "none, as they are those of the mean ε", "lowest_plasmon_eV": 13.67, "interband_onset_eV": null, "reflectance_percent": {"450 nm": 36, "550 nm": 43, "633 nm": 55, "650 nm": 57}, "permittivity_at_633_nm": {"ε1": -3.6, "ε2": 16}, "dip_in_reflectance": {"wavelength_nm": 420, "reflectance_percent": 35}, "interband_ε2": {"0.5 eV": 14, "0.75 eV": 19, "1 eV": 26, "1.25 eV": 30, "1.5 eV": 26, "2 eV": 15, "3 eV": 9.8, "5 eV": 13}, "plasmonic_quality_−ε1/ε2_at_633_nm": 0.22, "colour_CIELAB": {"L*": 73, "a*": 6, "b*": 9, "C*": 11}, "sunlight_absorbed_by_an_opaque_piece_percent": 48, "daylight_through_a_10_nm_film_percent": 35, "width_of_hyperbolic_range_eV": 0.0, "absorption_of_a_small_sphere_in_water_um2_per_um3": {"400 to 700 nm": 16, "700 to 1350 nm": 4.9}, "mean_interband_ε2_from_800_to_2500_nm": 24}, "ground_state": {"method": "r²SCAN", "program": "dft", "energy_above_hull_meV_per_atom": 56, "magnetic_order": "none"}, "notes_on_the_results": {"notes": ["The free electrons' plasma energy is 4.08 eV (4.2 across c and 3.8 along c). The mean ε₁ first rises through zero at 0.75 eV, but with an ε₂ of 23 that is too damped to count as a plasmon. The lowest zero that is sharp, or has little loss, is the plasmon at 13.67 eV.", "Up to 8 eV, the mean ε₂ of the transitions between bands has local peaks of 31 at 1.2 eV and 16 at 4.2 eV. It is already over 1 at 0.3 eV, the lowest energy that is looked at, so no onset is given. A clear window, in which it stays under 1 just above the plasmon, is looked for only where the plasmon lies under 5 eV.", "Between 0.5 and 5 eV, a small sphere of it in water absorbs with its most prominent peak at 2.66 eV, where its cross-section for each volume is 19 μm² per μm³ and ε is 2.8 + 10i for the polarisation that absorbs most. By 5 eV that cross-section has risen further, to 39. The sphere's plasmon needs ε₁ near −3.5 and a small ε₂.", "From 4.58 eV to 5.00 eV, ε₁ is negative for one polarisation and positive for another, and that is the widest of several such stretches. But to count as hyperbolic it has to be larger in size than ε₂ in both, and no such range is 0.05 eV wide. Within that stretch it comes nearest at 4.68 eV, where ε is 0.72 + 14i across c and −0.68 + 13i along c."]}, "run_times": {"this_property": ["r²SCAN single point with independent-particle optics (8 atoms, 490 k-points, 245-point k-mesh for the optics, 138 bands, k·p interpolation between the k-points): 86 s on 4 vCPUs (AMD EPYC)."]}}